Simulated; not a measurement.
{"formula": "ScSbTe3", "space_group": "Pnma", "property": "electric field gradients and quadrupole couplings", "method": {"name": "r²SCAN+rVV10", "program": "dft", "known_error": "In our tests on 74 crystals, 83 quadrupole couplings of various elements lay typically 10% from the measured ones, and within 25% four times in five, though small ones can be far off."}, "notes": ["The gradients are for atoms at rest. Vzz is the tensor's principal value of largest size. A coupling is the size of eQVzz/h, for the isotope's tabulated quadrupole moment Q (Stone, IAEA, INDC(NDS)-0833, 2021). A site's number counts its element's sites in the structure's order.", "Spin–orbit coupling is left out, which can move the gradients at and beside Sb and Te. In our tests it moved some heavy elements' by next to nothing, and Bi's in Bi₂Se₃ by over half.", "The remaining notes are on the crystal's structure and ground state.", "Without spin–orbit coupling, a narrow gap in r²SCAN+rVV10 of a compound of Sb, Te, Hg or Tl can be too wide as well as too narrow.", "With spin–orbit coupling a gap in r²SCAN+rVV10 is usually too narrow, so it needn't be nearer the real one than the gap without."], "caution": "The crystal's structure or ground state is in some doubt; see the notes after the results.", "structure": {"cell": {"a": 10.54, "b": 4.187, "c": 14.708}, "sites": [["Sc", "4c", 0.1518, 0.25, 0.0357], ["Sb", "4c", 0.047, 0.25, 0.6447], ["Te", "4c", 0.1666, 0.25, 0.4688], ["Te", "4c", 0.2885, 0.25, 0.2102], ["Te", "4c", 0.4944, 0.25, 0.6212]], "relaxed_in": "r²SCAN+rVV10", "starting_structure": "a calculated one from the Alexandria database"}, "values": {"sites": {"Sc": {"Vzz_1e21_V_per_m2": -1.05, "asymmetry": 0.09, "isotope": "45Sc", "quadrupole_coupling_size_MHz": 5.61, "highest_NQR_line_MHz": 1.2}, "Sb": {"Vzz_1e21_V_per_m2": -11.3, "asymmetry": 0.25, "Vzz_axis": "at 48° to its shortest bond (to Te)", "isotope": "121Sb", "quadrupole_coupling_size_MHz": 148, "highest_NQR_line_MHz": 43.8}, "Te1": {"Vzz_1e21_V_per_m2": 37.8, "asymmetry": 0.28}, "Te2": {"Vzz_1e21_V_per_m2": -48.7, "asymmetry": 0.26}, "Te3": {"Vzz_1e21_V_per_m2": 5.73, "asymmetry": 0.04}}}, "ground_state": {"method": "r²SCAN+rVV10", "program": "dft", "energy_above_hull_meV_per_atom": 21, "magnetic_order": "none"}, "notes_on_the_results": {"notes": ["By Löwdin's projections, Sb's p orbital along the axis of Vzz holds 1.00 electrons, and the two across it 0.87 each on average. These counts move charge from anions to cations, so they compare only between sites with like neighbours, and to about 0.03 electron. In our tests an imbalance of under 0.2 electron followed the gradient poorly.", "The remaining notes are on the crystal's structure and ground state.", "The ground state's band edges weren't searched for again with spin–orbit coupling, so its gap with that may be too wide."]}, "run_times": {"this_property": ["r²SCAN+rVV10 single point with electric field gradients (20 atoms, 60 k-points): 14 s on 16 vCPUs (AMD EPYC).", "r²SCAN+rVV10 single point (20 atoms, 60 k-points): 23 s on 16 vCPUs (AMD EPYC).", "Together these used 9.9 vCPU-minutes."]}}